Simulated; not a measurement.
{"formula": "PbZnP2O7", "space_group": "P2_1/c", "property": "electric field gradients and quadrupole couplings", "method": {"name": "r²SCAN", "program": "dft", "known_error": "In our tests on 74 crystals, 83 quadrupole couplings of various elements lay typically 10% from the measured ones, and within 25% four times in five, though small ones can be far off."}, "notes": ["The gradients are for atoms at rest. Vzz is the tensor's principal value of largest size. A coupling is the size of eQVzz/h, for the isotope's tabulated quadrupole moment Q (Stone, IAEA, INDC(NDS)-0833, 2021). A site's number counts its element's sites in the structure's order.", "Spin–orbit coupling is left out, which can move the gradients at and beside Pb. In our tests it moved some heavy elements' by next to nothing, and Bi's in Bi₂Se₃ by over half.", "We haven't compared a gradient at Pb with measurement, so the known error doesn't cover it.", "The remaining notes are on the crystal's structure and ground state.", "The gap in r²SCAN is typically 20 to 30% too narrow, by our tests.", "With spin–orbit coupling a gap in r²SCAN is usually too narrow, so it needn't be nearer the real one than the gap without."], "caution": "The crystal's structure or ground state is in some doubt; see the notes after the results.", "structure": {"cell": {"a": 5.331, "b": 8.298, "c": 13.917, "beta": 112.42}, "sites": [["Pb", "4e", -0.014, 0.1704, 0.2792], ["Zn", "4e", 0.2762, 0.1503, 0.6061], ["P", "4e", 0.3403, 0.6988, 0.0189], ["P", "4e", 0.415, 0.5363, 0.6639], ["O", "4e", 0.1114, 0.6864, 0.912], ["O", "4e", 0.1788, 0.562, 0.6976], ["O", "4e", 0.284, 0.5977, 0.1006], ["O", "4e", 0.3263, 0.1196, 0.7629], ["O", "4e", 0.334, 0.6151, 0.551], ["O", "4e", 0.3775, 0.1665, 0.48], ["O", "4e", 0.4764, 0.1397, 0.1528]], "relaxed_in": "r²SCAN", "starting_structure": "a measured one from the Crystallography Open Database"}, "values": {"sites": {"Pb": {"Vzz_1e21_V_per_m2": -12.4, "asymmetry": 0.75}, "Zn": {"Vzz_1e21_V_per_m2": 5.52, "asymmetry": 0.17, "Vzz_axis": "at 40° to its shortest bond (to O)", "isotope": "67Zn", "quadrupole_coupling_size_MHz": 16.3, "highest_NQR_line_MHz": 4.86}, "P1": {"Vzz_1e21_V_per_m2": 5.09, "asymmetry": 0.25}, "P2": {"Vzz_1e21_V_per_m2": 4.67, "asymmetry": 0.25}, "O1": {"Vzz_1e21_V_per_m2": 8.69, "asymmetry": 0.5, "isotope": "17O", "quadrupole_coupling_size_MHz": 5.38, "highest_NQR_line_MHz": 1.55}, "O2": {"Vzz_1e21_V_per_m2": 7.77, "asymmetry": 0.44, "isotope": "17O", "quadrupole_coupling_size_MHz": 4.81, "highest_NQR_line_MHz": 1.39}, "O3": {"Vzz_1e21_V_per_m2": 8.81, "asymmetry": 0.46, "isotope": "17O", "quadrupole_coupling_size_MHz": 5.46, "highest_NQR_line_MHz": 1.58}, "O4": {"Vzz_1e21_V_per_m2": 8.19, "asymmetry": 0.46, "isotope": "17O", "quadrupole_coupling_size_MHz": 5.07, "highest_NQR_line_MHz": 1.47}, "O5": {"Vzz_1e21_V_per_m2": 13.2, "asymmetry": 0.49, "isotope": "17O", "quadrupole_coupling_size_MHz": 8.16, "highest_NQR_line_MHz": 2.35}, "O6": {"Vzz_1e21_V_per_m2": 9.29, "asymmetry": 0.62, "isotope": "17O", "quadrupole_coupling_size_MHz": 5.75, "highest_NQR_line_MHz": 1.62}, "O7": {"Vzz_1e21_V_per_m2": 9.11, "asymmetry": 0.51, "isotope": "17O", "quadrupole_coupling_size_MHz": 5.64, "highest_NQR_line_MHz": 1.62}}}, "ground_state": {"method": "r²SCAN", "program": "dft", "energy_above_hull_meV_per_atom": 0, "magnetic_order": "none"}, "notes_on_the_results": {"notes": ["The remaining notes are on the crystal's structure and ground state.", "The ground state's band edges weren't searched for again with spin–orbit coupling, so its gap with that may be too wide."]}, "run_times": {"this_property": ["r²SCAN single point with electric field gradients (44 atoms, 72 k-points): 21 s on 16 vCPUs (AMD EPYC)."]}}